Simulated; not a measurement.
{"formula": "TlSrMnBr5", "space_group": "C2/c", "property": "relaxed structure and formation energy", "method": {"name": "r²SCAN+U+rVV10 (U = 1.7 eV on Mn)", "program": "our DFT code", "known_error": "On oxides and halides with a U in our tests, it missed measured formation enthalpies by 0.03 eV per atom and volumes by 2% on average. Its competing phases and elements may have used any of our builds. Put on one zero, their energies agreed within 0.13 meV per atom in nine of ten, but about one magnetic run in fifty ended in another state."}, "notes": ["A learned potential took the relaxation's first steps, and DFT finished it. No distortion of lower symmetry was looked for, except any that an order of spins or orbitals brings, so the crystal may be unstable against one.", "The values with spin–orbit coupling rest on a further run, with no atom moved and the spins started along c. All the others leave it out. In our tests on six compounds, our DFT code and VASP differed by 0.01 eV per atom on average in the coupling's effect on the formation energy.", "The hull is built from a list of measured and predicted phases of these elements, in the same method. Most of those were relaxed by a learned potential and then loosely by DFT, which in a few left the potential's cell as it was.", "The energies of the metals with a U, and of O₂, F₂ and Cl₂, each have a shift that is fitted to measured formation enthalpies.", "A label such as Br1 counts that element's sites, in the structure's order.", "Our list of phases has no other structure of this formula, so none was compared.", "In our tests on five chlorides and bromides, the gap in r²SCAN with a U was up to 1.5 eV too narrow.", "With spin–orbit coupling a gap in r²SCAN+U+rVV10 is usually too narrow, so it needn't be nearer the real one than the gap without.", "r²SCAN+U+rVV10 can choose the wrong magnetic order, or give one to a crystal that really has none."], "caution": "Some of these results are doubtful; see the notes after them.", "values": {"formation_energy_eV_per_atom": -1.545, "energy_above_hull_meV_per_atom": 90, "band_gap_eV": 4.31, "gap_is_direct": false, "least_direct_gap_eV": 4.35, "density_g_per_cm3": 4.31, "volume_Å3_per_atom": 35.93, "magnetic_order": "antiferromagnetic", "kind_of_order_is_decided_in_this_method": false, "net_moment_μB_per_formula_unit": 0.0, "formation_energy_with_spin_orbit_eV_per_atom": -1.519, "band_gap_with_spin_orbit_eV": 3.94, "dimensions_of_bonding": 3, "is_polar": false, "nearest_neighbours_Å": {"Mn–Br": 2.51, "Sr–Br": 2.92, "Tl–Br": 3.17}, "neighbours": {"Tl": "5 Br (1 at 3.17, 2 at 3.28 and 2 at 3.44 Å) [4 more Br at 4.07 to 4.11 Å]", "Sr": "6 Br (2 at 2.92, 2 at 3.06 and 2 at 3.09 Å) [SrBr₆ octahedron, angles 80 to 100°]", "Mn": "4 Br (2 at 2.51 and 2 at 2.53 Å) [MnBr₄ tetrahedron, angles 102 to 116°]", "Br1": "2 Sr at 2.92 Å and 1 Tl at 3.17 Å", "Br2": "1 Mn at 2.51 Å, 1 Sr at 3.06 Å and 1 Tl at 3.28 Å", "Br3": "1 Mn at 2.53 Å, 1 Sr at 3.09 Å and 1 Tl at 3.44 Å"}, "lowest_mixture_of_other_formulas": [{"formula": "TlSr2Br5", "space_group": "P2_1/c", "share_of_atoms": 0.5, "formation_energy_eV_per_atom": -2.073, "structure_is_from": "the Materials Project"}, {"formula": "TlMnBr3", "space_group": "Pnma", "share_of_atoms": 0.312, "formation_energy_eV_per_atom": -1.159, "structure_is_by_analogy": true}, {"formula": "MnBr2", "space_group": "P-3m1", "share_of_atoms": 0.188, "formation_energy_eV_per_atom": -1.259, "structure_is_from": "the Materials Project"}], "energy_above_that_mixture_meV_per_atom": 90}, "structure": {"cell": {"a": 9.415, "b": 12.825, "c": 10.271, "beta": 112.03}, "sites": [["Tl", "4e", 0, 0.3559, 0.25], ["Sr", "4a", 0, 0, 0], ["Mn", "4e", 0, 0.6798, 0.25], ["Br", "4e", 0, 0.109, 0.25], ["Br", "8f", 0.1364, 0.2089, 0.6326], ["Br", "8f", 0.1702, 0.4311, 0.952]], "relaxed_in": "r²SCAN+U+rVV10 (U = 1.7 eV on Mn)", "before_relaxation": {"source": "a calculated one from the Alexandria database", "space_group": "C2/c", "cell": {"a": 9.714, "b": 12.995, "c": 10.806, "beta": 113.75}, "sites": [["Tl", "4e", 0, 0.3469, 0.25], ["Sr", "4a", 0, 0, 0], ["Mn", "4e", 0, 0.6813, 0.25], ["Br", "4e", 0, 0.0982, 0.25], ["Br", "8f", 0.1278, 0.2091, 0.6363], ["Br", "8f", 0.1685, 0.4356, 0.9343]]}}, "notes_on_the_results": {"notes": ["The lowest orders that were compared lie within 1 meV per magnetic atom of each other, so in this method the crystal would order only below about 10 K, if at all, unless other pairs of spins couple more strongly.", "Through its 5 Br, Tl shares edges with 2 Sr and 1 Mn, and corners with 2 Sr and 2 Mn. Through its 6 Br, Sr shares edges with 2 Tl, and corners with 2 Tl, 2 Sr (Sr–Br–Sr 123°) and 4 Mn. Through its 4 Br, Mn shares an edge with 1 Tl, and corners with 2 Tl and 4 Sr.", "The formation energy is relative to hcp Tl, fcc Sr (ferromagnetic in r²SCAN+rVV10, unlike the real metal; the moments lower that metal by about 8 meV per Sr atom), Mn's fitted energy and solid Br₂.", "The magnetic order is undecided, since the lowest states are too close to rank with confidence.", "The gap depends on the order: in r²SCAN+U+rVV10 and on the same k-points, another state, with a net moment of 5.0 μB per formula unit, has a gap that is 0.07 eV narrower.", "Occupations of the d shells' natural orbitals, out of 1 for each spin, with U = 1.7 eV on Mn: Mn, majority 1.00 × 4, 0.99 and minority 0.08, 0.07, 0.06, 0.04, 0.03.", "The band gap is indirect, from a point near k = (0.53, 0, 0.17) to a point near k = (0.24, 0, −0.27). The least direct gap lies at a point near k = (0.33, 0, −0.33). Here k is in the reciprocal axes of the conventional cell."]}, "run_times": {"relaxation_and_ground_state": ["The learned potential PET-OMat, first guess at the structure, which DFT may not use (16 atoms): 9 s on 4 vCPUs (Intel Xeon).", "Our DFT code, r²SCAN+U+rVV10 single point, 13 runs (spin-polarised): from 8 s (16 atoms, 18 k-points, light settings) to 22 s (32 atoms, 8 k-points, light settings) on 16 vCPUs, summing to 2.7 min.", "Our DFT code, r²SCAN+U+rVV10 single point (16 atoms, 16 k-points, spin-polarised, light settings): 29 s on 4 vCPUs (Intel Xeon).", "Our DFT code, r²SCAN+U+rVV10 relaxation, 3 runs (16 atoms, spin-polarised): from 23 s (18 k-points, 7 steps) to 78 s (84 k-points, 2 steps) on 16 vCPUs, summing to 2.4 min.", "Our DFT code, r²SCAN+U+rVV10 single point with band energies, 4 runs (16 atoms, spin-polarised): from 17 s (12 k-points, bands at 14 k-points) to 80 s (84 k-points, bands at 56 k-points) on 16 vCPUs (Intel Xeon), summing to 3.3 min.", "Our DFT code, r²SCAN+U+rVV10+SOC single point with band energies, 2 runs (16 atoms, 12 k-points): 49 s (bands at 14 k-points) and 80 s (with a search for the band edges over many further k-points) on 16 vCPUs (Intel Xeon).", "Together these used 2.8 vCPU-hours."]}}